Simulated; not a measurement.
{"formula": "LaTaNbIr2", "space_group": "I-4m2", "property": "Bader charges", "method": {"name": "r²SCAN, with Bader's analysis of the density", "program": "our DFT code", "known_error": "In our tests on over 100 crystals, our DFT code's and VASP's mean charges of an element differed by 0.01 e in the median, and by about 0.3 e at most, in perchlorates, where our DFT code's match a calculation with all the electrons."}, "notes": ["A Bader charge is not an oxidation state: in a salt it's usually smaller, and in an alloy it also counts how the atoms share the space.", "Our own script averages the atoms' charges, and gives any maximum of the density on a bond between two like atoms of a non-metal or metalloid to those atoms.", "Electrons between the atoms, as in an electride, count as an atom's unless the density has a maximum there.", "The values leave out spin–orbit coupling."], "structure": {"cell": {"a": 4.472, "c": 10.633}, "sites": [["La", "2a", 0, 0, 0], ["Ta", "2c", 0, 0.5, 0.25], ["Nb", "2d", 0, 0.5, 0.75], ["Ir", "4e", 0, 0, 0.3717]], "relaxed_in": "r²SCAN", "starting_structure": "a calculated one from the Alexandria database"}, "values": {"mean_charges_e": {"La": 1.51, "Ta": 1.19, "Nb": 1.16, "Ir": -1.93}, "mean_basin_volumes_Å3": {"La": 21.9, "Ta": 15.8, "Nb": 15.2, "Ir": 26.7}}, "ground_state": {"method": "r²SCAN", "program": "our DFT code", "energy_above_hull_meV_per_atom": 5, "magnetic_order": "none"}, "run_times": {"this_property": ["Our DFT code, r²SCAN single point with Bader charges (5 atoms, 864 k-points): 21 s on 4 vCPUs (AMD EPYC)."]}}